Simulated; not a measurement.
{"formula": "CaZrO3", "space_group": "Pm-3m", "property": "relaxed structure and ground state", "method": {"name": "r²SCANh", "program": "dft", "in_general": "The crystal is relaxed with density functional theory in a plane-wave PAW code, using r²SCANh, a hybrid of r²SCAN with a tenth of exact exchange, with spin. DFT starts from a learned potential's guess (PET-MAD or PET-OMat) where that lies near the starting structure, and from the starting structure too where the guess goes far. A few collinear magnetic orders are tried wherever a moment survives, and the relaxation keeps the starting symmetry unless such an order lowers it. All this is at 0 K, for perfectly ordered crystals, without zero-point energy, spin–orbit coupling, a Hubbard U or long-range dispersion forces. Here r²SCAN relaxes each crystal first and searches its magnetic orders. r²SCANh then relaxes it again on a coarser k-mesh, and its energy is corrected to the usual mesh by the change that r²SCAN shows between the two. That leaves an error of about 2 meV per atom in an insulator, and up to 20 in a metal. Where both functionals give a crystal no moments and a gap of over 0.15 eV, and r²SCAN shows that the coarser mesh displaces its structure, that is corrected in the same way."}, "structure": {"cell": {"a": 4.104}, "sites": [["Ca", "1a", 0, 0, 0], ["Zr", "1b", 0.5, 0.5, 0.5], ["O", "3c", 0, 0.5, 0.5]], "relaxed_in": "r²SCANh", "starting_structure": "a calculated one from the Materials Project", "before_relaxation": {"space_group": "Pm-3m", "cell": {"a": 4.137}, "sites": [["Ca", "1a", 0, 0, 0], ["Zr", "1b", 0.5, 0.5, 0.5], ["O", "3c", 0, 0.5, 0.5]]}}, "values": {"volume_Å3_per_atom": 13.82, "density_g_per_cm3": 4.31, "formation_energy_eV_per_atom": -3.419, "band_gap_eV": 4.76, "least_direct_gap_eV": 5.13, "magnetic_order": "none"}, "notes_on_the_results": {"notes": ["Relaxed CaZrO₃: space group Pm-3m, 5 atoms in the primitive cell, 13.82 Å³ per atom, 4.31 g/cm³", "Neighbours: Ca has 12 O at 2.90 Å [CaO₁₂ cuboctahedron]. Zr has 6 O at 2.05 Å [ZrO₆ octahedron]. O has 2 Zr at 2.05 Å (180° apart) and 4 Ca at 2.90 Å. The shortest Ca–Zr distance is 3.55 Å.", "Formation energy: −3.419 eV per atom, from fcc Ca (space group Fm-3m), ω-Zr (space group P6/mmm; r²SCANh puts this form 13 meV per atom lower than hcp Zr) and O₂ molecules.", "Magnetism: no moments.", "r²SCAN had relaxed the crystal to 13.90 Å³ per atom.", "Band gap (r²SCANh): 4.76 eV, indirect, from R to Γ. The least direct gap is 5.13 eV, at Γ. On this structure r²SCAN's gap is 3.91 eV, and its least direct gap is 4.23 eV."], "on_the_method": {"caveats": ["At room temperature the crystal is orthorhombic, so a measurement may be of that form and not of this one."]}}, "run_times": {"this_calculation": ["The learned potential PET-MAD, first guess at the structure, which DFT may not use (5 atoms): 21 s on 4 vCPUs (AMD EPYC).", "r²SCAN single point, 4 runs (5 atoms): from 5 s (9×9×9 k-mesh) to 7 s (128 k-points, spin-polarised) on 4 vCPUs (Intel Xeon), summing to 22 s.", "r²SCAN relaxation (5 atoms, 128 k-points, 4 steps): 10 s on 4 vCPUs (Intel Xeon).", "r²SCANh relaxation (5 atoms, 54 k-points, 4 steps): 9 s on 16 vCPUs (AMD EPYC).", "r²SCAN single point with band energies, 2 runs (5 atoms, 128 k-points): 5 s (bands at 4 k-points) and 6 s (bands at 49 k-points) on 4 vCPUs (Intel Xeon).", "r²SCANh single point with band energies (5 atoms, 5×5×5 k-mesh, bands at 1 k-point): 6 s on 16 vCPUs (AMD EPYC).", "Together these used 8.3 vCPU-minutes."]}}